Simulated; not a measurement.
{"formula": "La2Rh4AuAs3", "space_group": "P-4m2", "property": "Mössbauer parameters", "of": {"nucleus": "197Au"}, "method": {"name": "r²SCAN", "program": "dft", "known_error": "Those of linear gold(I) were 11 to 38% too small, and those of square-planar gold(III) up to 1.9 mm/s off, most of all where the measured one is near zero."}, "notes": ["Spin–orbit coupling is left out, which can move the gradients at and beside Au. In our tests it moved some heavy elements' by next to nothing, and Bi's in Bi₂Se₃ by over half.", "The line was fitted to shifts from −1.47 to +2.45 mm/s, so one outside that range may be further off."], "values": {"sites": {"Au": {"isomer_shift_mm_per_s": null, "quadrupole_splitting_mm_per_s": 0.36, "Vzz_1e21_V_per_m2": 3.4, "asymmetry": 0, "Vzz_axis": "along c"}}}, "structure": {"cell": {"a": 4.228, "c": 10.58}, "sites": [["La", "2g", 0, 0.5, 0.2579], ["Rh", "1a", 0, 0, 0], ["Rh", "1b", 0.5, 0.5, 0], ["Rh", "2g", 0, 0.5, 0.6482], ["Au", "1c", 0.5, 0.5, 0.5], ["As", "1d", 0, 0, 0.5], ["As", "2g", 0, 0.5, 0.8714]], "relaxed_in": "r²SCAN", "starting_structure": "a calculated one from the Alexandria database"}, "ground_state": {"method": "r²SCAN", "program": "dft", "energy_above_hull_meV_per_atom": 80, "magnetic_order": "none"}, "notes_on_the_results": {"notes": ["The parameters are for atoms at rest. Velocities are for the γ ray of 77.3 keV. The splitting has the sign of eQVzz, for the ground level's tabulated quadrupole moment Q of +547 mb (Stone, IAEA, INDC(NDS)-0833, 2021).", "At Au the isomer shift comes out as +3.07 mm/s.", "By Löwdin's projections in the DFT code, Au's d orbitals hold 9.64 electrons, and dxy + dx²−y² − (dxz + dyz)/2 − dz² is +0.02, with z along the axis of Vzz. These counts move charge from anions to cations, so they compare only between sites with like neighbours, and to about 0.03 electron. A positive imbalance makes Vzz more positive, but uneven p orbitals, which aren't counted, often outweigh it.", "The isomer shift is against a source in Pt, from the density at the nucleus by a straight line that is fitted to the measured shifts of 12 sites. It misses those by nearly a fifth of their range, so the shift isn't given as a value."]}, "run_times": {"this_property": ["r²SCAN single point with electric field gradients (10 atoms, 2,250 k-points): 6.3 min on 4 vCPUs (Intel Xeon).", "r²SCAN single point with electric field gradients on a coarser k-mesh as a check (10 atoms, 968 k-points): 72 s on 4 vCPUs (Intel Xeon).", "r²SCAN single point (10 atoms, 486 k-points): 62 s on 4 vCPUs (AMD EPYC).", "Together these used 34 vCPU-minutes."]}}